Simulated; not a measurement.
{"formula": "Pd5Ge2", "space_group": "C2/c", "property": "relaxed structure and formation energy", "method": {"name": "r²SCAN", "program": "dft", "known_error": "On alloys and other crystals with few anions or none in our tests, it missed measured formation enthalpies by 0.05 eV per atom and volumes by 1.5% on average. Its competing phases and elements may have used any of our builds. Put on one zero, their energies agreed within 0.13 meV per atom in nine of ten, but about one magnetic run in fifty ended in another state."}, "notes": ["A learned potential took the relaxation's first steps, and DFT finished it. No distortion of lower symmetry was looked for, except any that an order of spins or orbitals brings, so the crystal may be unstable against one.", "The hull is built from a list of measured and predicted phases of these elements, in the same method. Most of those were relaxed by a learned potential and then loosely by DFT, which in a few left the potential's cell as it was.", "In our tests the cohesive energies of 22 transition metals missed by 0.4 eV per atom on average, and a compound carries its elements' errors in proportion.", "The states at the Fermi level are averaged over about 0.1 eV.", "A label such as Pd1 counts that element's sites, in the structure's order.", "The formation energy is relative to fcc Pd (ferromagnetic in r²SCAN, unlike the real metal; the moments lower that metal by about 10 meV per Pd atom) and diamond Ge."], "values": {"formation_energy_eV_per_atom": -0.428, "energy_above_hull_meV_per_atom": 49, "cohesive_energy_eV_per_atom": 4.47, "band_gap_eV": 0.0, "states_at_fermi_level_per_eV_per_atom": 0.3, "unenhanced_sommerfeld_coefficient_mJ_per_K2_per_mol_of_atoms": 0.71, "density_g_per_cm3": 10.46, "volume_Å3_per_atom": 15.36, "magnetic_order": "none", "dimensions_of_bonding": 3, "is_polar": false, "nearest_neighbours_Å": {"Pd–Ge": 2.43}, "neighbours": {"Pd1": "4 Ge (2 at 2.47 and 2 at 2.55 Å) and 8 Pd at 2.75 to 2.88 Å [distorted cuboctahedron]", "Pd2": "4 Ge (3 at 2.43 to 2.69 and 1 at 3.13 Å) and 6 Pd at 2.85 to 2.96 Å", "Pd3": "3 Ge (1 at 2.47, 1 at 2.57 and 1 at 2.60 Å) and 8 Pd at 2.80 to 3.17 Å", "Ge": "9 Pd (8 at 2.43 to 2.69 and 1 at 3.13 Å)"}, "shortest_distances_of_other_pairs_Å": {"Ge–Ge": 3.62}, "lowest_mixture_of_other_formulas": [{"formula": "Pd21Ge8", "space_group": "I4_1/a", "share_of_atoms": 0.829, "formation_energy_eV_per_atom": -0.468, "structure_is_from": "the Materials Project"}, {"formula": "Pd2Ge", "space_group": "P-62m", "share_of_atoms": 0.171, "formation_energy_eV_per_atom": -0.522, "structure_is_from": "the Materials Project"}], "energy_above_that_mixture_meV_per_atom": 49}, "structure": {"cell": {"a": 12.81, "b": 6.162, "c": 5.475, "beta": 95.67}, "sites": [["Pd", "4e", 0, 0.0216, 0.25], ["Pd", "8f", 0.0928, 0.3603, 0.9795], ["Pd", "8f", 0.2232, 0.0497, 0.2749], ["Ge", "8f", 0.1115, 0.2505, 0.54]], "relaxed_in": "r²SCAN", "before_relaxation": {"source": "a calculated one from the Alexandria database", "space_group": "C2/c", "cell": {"a": 12.852, "b": 6.19, "c": 5.553, "beta": 94.9}, "sites": [["Pd", "4e", 0, 0.0222, 0.25], ["Pd", "8f", 0.0929, 0.3564, 0.9781], ["Pd", "8f", 0.224, 0.0412, 0.2718], ["Ge", "8f", 0.1123, 0.2526, 0.5348]]}}, "notes_on_the_results": {"notes": ["Another structure of this formula, one built by analogy with a form of Ni₅Ge₂, in space group P6_3cm, lies 16 meV per atom below the crystal. That structure has a formation energy of −0.445 eV per atom and 15.0 Å³ per atom, and is listed with 42 atoms in its primitive cell. On its own mesh of k-points, that structure's gap is zero in r²SCAN.", "No lower state came from starting with parallel spins."]}, "run_times": {"relaxation_and_ground_state": ["The learned potential PET-MAD, first guess at the structure, which DFT may not use (14 atoms): 22 s on 4 vCPUs (AMD EPYC).", "r²SCAN single point, 5 runs (14 atoms): from 19 s (48 k-points, spin-polarised) to 58 s (420 k-points) on 4 vCPUs (AMD EPYC), summing to 2.6 min.", "r²SCAN relaxation (14 atoms, 192 k-points, 5 steps): 58 s on 4 vCPUs (Intel Xeon 6975P-C).", "r²SCAN relaxation (14 atoms, 420 k-points, 6 steps): 43 s on 16 vCPUs (AMD EPYC).", "r²SCAN single point with band energies (14 atoms, 216 k-points, bands at 282 k-points): 21 s on 16 vCPUs (AMD EPYC).", "Together these used 33 vCPU-minutes."]}}